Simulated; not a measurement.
{"formula": "Sr(H2PO4)2", "space_group": "P1", "property": "band gap", "method": {"name": "HSE06, without phonons or spin–orbit coupling, but for the values that name the coupling", "program": "dft"}, "notes": ["Coordinates of k are in the reciprocal axes of the conventional cell."], "structure": {"cell": {"a": 5.755, "b": 7.629, "c": 8.209, "alpha": 108.67, "beta": 109.47, "gamma": 94.44}, "sites": [["Sr", "1a", 0, 0, 0], ["Sr", "1a", 0.3603, 0.6051, 0.8311], ["H", "1a", 0.04, 0.1701, 0.6454], ["H", "1a", 0.2023, 0.8244, 0.4341], ["H", "1a", 0.3289, 0.435, 0.1909], ["H", "1a", 0.4263, 0.2847, 0.4232], ["H", "1a", 0.6069, 0.9786, 0.486], ["H", "1a", 0.6953, 0.3234, 0.925], ["H", "1a", 0.7711, 0.6207, 0.347], ["H", "1a", 0.9369, 0.3185, 0.4085], ["P", "1a", 0.017, 0.5701, 0.1187], ["P", "1a", 0.3569, 0.0396, 0.725], ["P", "1a", 0.6744, 0.0472, 0.2666], ["P", "1a", 0.69, 0.5555, 0.5648], ["O", "1a", 0.0242, 0.6556, 0.3149], ["O", "1a", 0.1346, 0.7049, 0.0552], ["O", "1a", 0.1533, 0.393, 0.1008], ["O", "1a", 0.2159, 0.2137, 0.7345], ["O", "1a", 0.2291, 0.9011, 0.7792], ["O", "1a", 0.3383, 0.9499, 0.52], ["O", "1a", 0.4384, 0.1268, 0.2399], ["O", "1a", 0.4531, 0.4058, 0.5291], ["O", "1a", 0.6172, 0.5886, 0.374], ["O", "1a", 0.6303, 0.1306, 0.8471], ["O", "1a", 0.6708, 0.878, 0.109], ["O", "1a", 0.6924, 0.7249, 0.7219], ["O", "1a", 0.7393, 0.4735, 0.9827], ["O", "1a", 0.7554, 0.0145, 0.4585], ["O", "1a", 0.909, 0.1981, 0.3014], ["O", "1a", 0.9248, 0.4738, 0.5943]], "relaxed_in": "r²SCAN+rVV10", "starting_structure": "a guess, made by putting other elements into another crystal's structure, and relaxing or resizing it with learned potentials"}, "values": {"band_gap_eV": 7.61, "gap_type": "indirect", "valence_top_at": "zone-boundary point k = (0.5, −0.5, 0)", "conduction_bottom_at": "Γ", "least_direct_gap_eV": 7.68, "least_direct_gap_at": "Γ", "band_gap_with_spin_orbit_eV": 7.61}, "ground_state": {"method": "r²SCAN+rVV10", "program": "dft", "energy_above_hull_meV_per_atom": 0, "band_gap_eV": 6.33, "magnetic_order": "none"}, "notes_on_the_results": {"notes": ["Spin–orbit coupling doesn't change the gap in r²SCAN on this structure, and so is taken not to change HSE06's."], "on_the_method": {"known_error": "In our tests on 19 crystals other than halides to which it gave over 6 eV, HSE06 missed the measured gap, mostly an edge of absorption, by 0.65 eV on average, and was usually too narrow."}}, "run_times": {"this_property": ["HSE06 single point with band energies (30 atoms, 16 k-points, bands at 4 k-points): 36 s on 16 vCPUs (Intel Xeon).", "r²SCAN single point, 2 runs (30 atoms): 8 s (36 k-points) and 45 s (128 k-points) on 16 vCPUs (Intel Xeon).", "r²SCAN single point with band energies, 3 runs (30 atoms, 36 k-points): from 10 s (bands at 15 k-points) to 23 s (bands at 144 k-points) on 16 vCPUs, summing to 51 s.", "r²SCAN+SOC single point with band energies (30 atoms, 36 k-points, with a search for the band edges over many further k-points): 3.3 min on 16 vCPUs (Intel Xeon).", "Together these used 90 vCPU-minutes.", "Of these, the runs added for a study of the band edges with spin–orbit coupling (methods run: r²SCAN, r²SCAN+SOC) used 81 vCPU-minutes.", "A calculation may also rest on runs that weren't added for it."]}}